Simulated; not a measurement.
{"film": "densified amorphous SiO₂", "gas": "NO", "method": "Plane-wave PAW DFT in VASP 6.6.1, at Γ, in fixed periodic cells with one neutral molecule or atom of the gas. The learned potential PET-MAD-S 1.6, with D3, proposed the sites and paths, and chose the optimiser's steps. It knows no spin, so it was shown N₂ in place of NO. The search can therefore miss places where NO takes an electron from the film or reacts with it. Any structure here was then relaxed on r²SCAN+rVV10's own forces, with a cutoff of 400 eV and VASP's standard PAW datasets for most non-metals. Those settings also gave the vibrations, and leave multiple bonds such as N₂'s about 1% too long. Energies are single points at those structures, with more accurate datasets and a cutoff of 600 eV, in r²SCAN+rVV10, rev-vdW-DF2, PBE0-D3(BJ) and r²SCAN. The last lacks long-range dispersion, and any of them may prefer another site or path than the first's. NO is held in its doublet, and DFT tried it both ways round at each proposed place. Energies have no zero-point or thermal term, unless they say so.", "cells": "The film is modelled by 5 periodic cells, with no surface, which were chosen from 12 for a low energy and a wide gap. Each was built from chosen groups, with no dangling bond, by Wooten, Winer and Weaire's bond switching on our own rough springs, at a chosen 2.7 g/cm³, so its chemistry is assumed, and a deposited film has more defects. The learned potential PET-MAD-S 1.6 then relaxed each, with or without a brief anneal, and kept whichever of 40 or more local disturbances lowered it, and r²SCAN+rVV10 relaxed it to zero stress. This case tried 5 of them, with their atoms relaxed again in VASP.", "check_against_measurements": "This case has no verdict of its own. r²SCAN+rVV10's medians, with zero-point energy, were compared with measurements by marks that were set beforehand. For He, Ne, H₂, O₂, Ar and N₂ in plain, melt-quenched amorphous SiO₂ they're 0.07 eV from silica glass's heats of solution on average, and five bind too strongly. That passes the mark of 0.1 eV, but is 64% of their mean size, so it shows little more than that they're small. SiO₂ of ordinary density that was built by bond switching does the same.", "known_errors": "These are in r²SCAN+rVV10, with percentages of the values' mean size. A case's cells scatter by 0.12 eV (33%) on average, as a standard deviation, so a median of five is itself rough. In cells of 22 films, nearly all of light elements, eight k-points, relaxing at the final settings, or single points in a second code (our DFT code) each moved the value by at most 0.006 eV (under 2%) on average, as did eight copies of the cell with one molecule, in the learned potential. A harder search from another seed found a site more than 0.05 eV lower in 1 of 30 cells, by 0.38 eV (57% of that one).", "film_alone": {"atoms_in_a_cell": {"Si": 40, "O": 80}, "density_g_per_cm3": 2.55, "median_gap_at_Γ_eV": {"r²SCAN+rVV10": 6.13, "rev-vdW-DF2": 5.42, "PBE0-D3(BJ)": 8.2, "r²SCAN": 6.24}}, "definitions": "A cell's energy of solution is that of moving one molecule or atom from the vacuum to the lowest site found in that cell, and is negative where it binds. The gas has to stay whole, with no new covalent bond, though it may bind to a metal's ion, and H₂O, NH₃, HF and H₂ to any cation. The potential relaxed it from dozens of starts in each cell, and r²SCAN+rVV10 from the lowest few of those. A real film also has rare sites that cells so small lack, which could hold the first of a gas more tightly. The gas's vibrations are harmonic, with the film held. One whose force constant is negative or under 0.05 eV/Å² is listed as soft, and is raised to that wherever it's used. The film's strain energy is that of its atoms as they stand, with the gas taken away, minus the relaxed film's. Two of the film's atoms count as bonded up to 0.33 Å beyond their covalent radii's sum, but not a metal to a metal, Si or Ge, nor two cations that only share an edge. A bond is listed as broken or made only if their distance also changes by more than 0.5 Å.", "cells_with_a_value": 5, "free_gas_in_r²SCAN+rVV10": {"bonds_Å": [1.165], "wavenumbers_per_cm": [1990]}, "median_energy_of_solution_eV": {"r²SCAN+rVV10": -0.19, "rev-vdW-DF2": -0.09, "PBE0-D3(BJ)": -0.02, "r²SCAN": 0.1}, "methods_with_dispersion_agree": {"on_the_sign": true, "spread_eV": 0.17, "as_a_percent_of_r²SCAN+rVV10's": 89}, "r²SCAN+rVV10's_median_with_the_gas's_zero-point_energy_eV": -0.15, "by_cell": {"cell 1": {"energy_above_the_free_gas_eV": {"r²SCAN+rVV10": 0.02, "rev-vdW-DF2": 0.17, "PBE0-D3(BJ)": 0.19, "r²SCAN": 0.32}, "r²SCAN+rVV10": {"zero-point_energy_above_the_free_gas's_eV": 0.05, "gas's_wavenumbers_per_cm": [90, 90, 180, 220, 260, 1960], "gas's_bonds_Å": [1.167], "nearest_contacts_Å": "N···O 2.57, N···O 2.61, O···O 2.68, O···O 2.69, O···O 2.79, N···O 2.89", "gas's_Bader_charge": -0.04, "gas's_share_of_its_free_spin": 0.97, "from_its_centre_to_the_untouched_film's_nearest_atom_Å": 2.51, "film's_largest_move_Å": "O 0.20", "film's_strain_energy_eV": 0.09, "film's_bonds_changed": "none", "gas's_atoms_from_its_centre_Å": "N 0.23 0.11 0.57; O -0.20 -0.10 -0.50", "film's_atoms_within_4_Å_of_that_centre": "O -2.45 -0.89 0.72; O 1.82 1.23 -1.69; O 1.45 2.37 0.62; O 2.27 -1.79 -0.19; O 0.74 -2.05 1.92; O -1.81 -2.06 -1.67; Si 2.59 1.94 -0.45; O -1.97 1.12 2.36; Si 0.67 2.10 -2.47; Si -2.93 -1.38 -0.75; O -0.01 3.07 -1.35; O -0.60 1.31 -3.10; Si 0.33 3.45 0.19; Si 1.94 -2.74 1.07; Si -3.13 0.23 1.69; O -0.81 3.24 1.31; Si -0.96 2.34 2.67; O 1.64 -1.88 -2.77; O 0.49 1.83 3.22; O -3.51 -0.09 -1.53; Si 2.85 -1.92 -1.69; O 3.66 1.08 0.36; Si -0.19 -2.13 3.24"}}, "cell 2": {"energy_above_the_free_gas_eV": {"r²SCAN+rVV10": -0.37, "rev-vdW-DF2": -0.28, "PBE0-D3(BJ)": -0.24, "r²SCAN": -0.1}, "r²SCAN+rVV10": {"zero-point_energy_above_the_free_gas's_eV": 0.03, "gas's_wavenumbers_per_cm": [30, 90, 90, 110, 180, 2000], "gas's_bonds_Å": [1.163], "nearest_contacts_Å": "N···O 2.88, N···O 2.90, O···O 2.99, O···O 3.00, O···O 3.04, N···O 3.06", "gas's_Bader_charge": -0.02, "gas's_share_of_its_free_spin": 0.99, "from_its_centre_to_the_untouched_film's_nearest_atom_Å": 2.96, "film's_largest_move_Å": "O 0.04", "film's_strain_energy_eV": 0.01, "film's_bonds_changed": "none", "gas's_atoms_from_its_centre_Å": "N 0.52 -0.29 0.16; O -0.46 0.25 -0.14", "film's_atoms_within_4_Å_of_that_centre": "O -0.31 -2.70 -1.22; O 0.42 3.08 0.29; O -0.54 -0.73 -3.11; O -1.59 2.17 1.87; O 2.40 0.62 2.14; O 0.33 -0.83 3.20; O 2.38 -0.62 -2.25; O 1.34 1.79 -2.57; O -3.42 -0.33 0.18; O -1.31 1.75 -2.74; O 2.88 2.17 0.11; Si 1.95 -0.66 3.01; Si -0.53 -2.33 -2.79; O 2.64 -2.54 -0.35; Si 3.33 -1.31 -1.12; Si 3.51 1.00 1.00; Si -1.74 0.33 -3.37; Si -0.75 3.48 1.36; O 3.80 -0.24 0.01; O 0.82 -3.57 1.07; O -2.97 -0.12 -2.44; Si -0.23 -3.89 -0.11; O 2.56 -1.95 2.24"}}, "cell 3": {"energy_above_the_free_gas_eV": {"r²SCAN+rVV10": -0.19, "rev-vdW-DF2": -0.09, "PBE0-D3(BJ)": -0.02, "r²SCAN": 0.1}, "r²SCAN+rVV10": {"zero-point_energy_above_the_free_gas's_eV": 0.04, "gas's_wavenumbers_per_cm": [90, 120, 140, 160, 210, 1980], "gas's_bonds_Å": [1.165], "nearest_contacts_Å": "N···O 2.65, N···O 2.69, O···O 2.73, O···O 2.88, O···O 2.93, N···O 2.93", "gas's_Bader_charge": -0.04, "gas's_share_of_its_free_spin": 0.97, "from_its_centre_to_the_untouched_film's_nearest_atom_Å": 2.82, "film's_largest_move_Å": "O 0.11", "film's_strain_energy_eV": 0.04, "film's_bonds_changed": "none", "gas's_atoms_from_its_centre_Å": "N 0.51 -0.07 -0.34; O -0.45 0.06 0.30", "film's_atoms_within_4_Å_of_that_centre": "O 1.88 -1.77 1.22; O 0.04 1.36 -2.52; O 1.75 0.74 2.19; O -0.48 -2.77 0.82; O 0.69 2.75 1.09; O -2.11 1.90 -1.26; O -3.17 0.21 0.48; O -1.47 -2.37 -1.60; Si 2.37 -0.72 2.35; Si 2.08 2.22 1.71; O 0.76 -1.66 -3.00; Si -1.71 -3.08 -0.15; Si 0.98 -3.11 1.38; O 2.69 0.77 -2.27; Si -1.21 2.40 -2.48; Si 1.58 1.75 -2.89; Si -3.45 1.21 -0.75; O 3.13 2.21 0.47; O -1.68 0.92 3.36; Si -0.66 -2.47 -2.98; O -3.05 -2.46 0.51"}}, "cell 4": {"energy_above_the_free_gas_eV": {"r²SCAN+rVV10": -0.31, "rev-vdW-DF2": -0.2, "PBE0-D3(BJ)": -0.18, "r²SCAN": -0.04}, "r²SCAN+rVV10": {"zero-point_energy_above_the_free_gas's_eV": 0.03, "gas's_wavenumbers_per_cm": [70, 90, 110, 120, 190, 1960], "gas's_bonds_Å": [1.168], "nearest_contacts_Å": "N···O 2.70, N···O 2.75, O···O 2.99, O···O 3.04, O···O 3.12, O···O 3.12", "gas's_Bader_charge": -0.03, "gas's_share_of_its_free_spin": 0.99, "from_its_centre_to_the_untouched_film's_nearest_atom_Å": 2.85, "film's_largest_move_Å": "O 0.04", "film's_strain_energy_eV": 0.01, "film's_bonds_changed": "none", "gas's_atoms_from_its_centre_Å": "N -0.39 0.48 0.08; O 0.34 -0.42 -0.07", "film's_atoms_within_4_Å_of_that_centre": "O 1.34 2.50 0.48; O -2.84 -0.66 0.59; O -1.53 -1.57 -2.09; O -1.16 -1.53 2.43; O 0.16 0.10 -3.17; O 3.24 0.50 0.07; Si -2.37 -1.97 1.44; Si 2.72 2.04 -0.24; Si -0.24 -1.49 -3.09; O 1.55 -1.58 2.78; O -1.73 -3.10 0.48; O 2.87 -1.84 -1.22; O 0.80 -2.56 -2.47; O -1.98 1.52 -2.79; O 2.55 2.14 -1.86; Si 0.06 -1.57 3.48; Si -3.68 0.73 0.74; O -2.99 1.61 1.92; O -3.61 1.50 -0.68"}}, "cell 5": {"energy_above_the_free_gas_eV": {"r²SCAN+rVV10": -0.19, "rev-vdW-DF2": -0.07, "PBE0-D3(BJ)": -0.02, "r²SCAN": 0.1}, "r²SCAN+rVV10": {"zero-point_energy_above_the_free_gas's_eV": 0.05, "gas's_wavenumbers_per_cm": [80, 130, 160, 190, 210, 1970], "gas's_bonds_Å": [1.166], "nearest_contacts_Å": "N···O 2.68, O···O 2.74, N···O 2.78, O···O 2.84, O···O 2.92, O···O 2.92", "gas's_Bader_charge": -0.03, "gas's_share_of_its_free_spin": 0.97, "from_its_centre_to_the_untouched_film's_nearest_atom_Å": 2.58, "film's_largest_move_Å": "O 0.19", "film's_strain_energy_eV": 0.06, "film's_bonds_changed": "none", "gas's_atoms_from_its_centre_Å": "N 0.56 0.16 -0.23; O -0.49 -0.14 0.20", "film's_atoms_within_4_Å_of_that_centre": "O -1.50 0.81 -2.16; O 0.81 -0.74 2.66; O 1.58 1.78 1.65; O -1.21 -1.73 -2.14; O 0.07 -3.04 -0.20; O 2.11 -1.87 -1.32; Si 1.94 0.39 2.44; O -2.27 1.80 1.45; O -0.53 3.07 -0.95; Si -2.28 -0.56 -2.43; Si -1.25 -2.98 -1.11; O -1.66 -0.33 3.05; O 3.12 -0.27 1.57; Si -1.28 2.41 -2.23; Si -2.78 0.43 2.19; O -2.39 -2.67 -0.01; Si 1.62 -3.21 -0.52; Si -0.50 -1.39 3.34; O -3.51 -0.57 1.17; O -3.53 -0.74 -1.41; Si -3.59 -1.61 -0.04; Si 2.31 -1.45 -2.87; O 2.42 0.16 -3.17"}}}, "run_times": ["r²SCAN+rVV10 relaxation and vibrations of the free gas, in VASP (2 atoms): 623 s on 16 vCPUs (Intel Xeon).", "single points in r²SCAN+rVV10, then rev-vdW-DF2, then r²SCAN, then PBE0-D3(BJ), in VASP, 16 runs (2 to 122 atoms): 379 to 6,393 s each on 16 vCPUs (AMD EPYC, Intel Xeon).", "r²SCAN+rVV10 relaxation of the film alone, in VASP, 10 runs (120 atoms): 204 to 591 s each on 16 vCPUs (AMD EPYC, Intel Xeon).", "the search for sites and paths with the learned potential PET-MAD-S 1.6, 5 runs (122 atoms): 4,415 to 11,298 s each on 16 vCPUs (AMD EPYC, Intel Xeon).", "r²SCAN+rVV10 relaxation of the gas at a site, in VASP, 24 runs (122 atoms): 547 to 1,493 s each on 16 vCPUs (AMD EPYC, Intel Xeon).", "r²SCAN+rVV10 search for the saddle at a top, in VASP, 30 runs (122 atoms): 898 to 9,066 s each on 16 vCPUs (AMD EPYC, Intel Xeon).", "r²SCAN+rVV10 relaxations from both sides of the highest top, in VASP, 6 runs (122 atoms): 2,538 to 5,132 s each on 16 vCPUs (AMD EPYC, Intel Xeon).", "single points in r²SCAN+rVV10, in VASP, 10 runs (120 atoms): 193 to 592 s each on 16 vCPUs (AMD EPYC, Intel Xeon).", "r²SCAN+rVV10 vibrations of the gas in the held film, in VASP, 10 runs (122 atoms): 1,645 to 3,355 s each on 16 vCPUs (AMD EPYC, Intel Xeon)."]}